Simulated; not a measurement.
{"formula": "Ca2MnCu3As4", "space_group": "P-4m2", "property": "relaxed structure and formation energy", "method": {"name": "r²SCAN", "program": "dft", "known_error": "On magnetic metals in our tests, it missed measured formation enthalpies by 0.08 eV per atom and volumes by 2% on average. Its competing phases and elements may have used any of our builds. Put on one zero, their energies agreed within 0.13 meV per atom in nine of ten, but about one magnetic run in fifty ended in another state."}, "notes": ["A learned potential took the relaxation's first steps, and DFT finished it. No distortion of lower symmetry was looked for, except any that an order of spins or orbitals brings, so the crystal may be unstable against one.", "The hull is built from a list of measured and predicted phases of these elements, in the same method. Most of those were relaxed by a learned potential and then loosely by DFT, which in a few left the potential's cell as it was.", "In our tests the cohesive energies of 22 transition metals missed by 0.4 eV per atom on average, and a compound carries its elements' errors in proportion.", "The states at the Fermi level are averaged over about 0.1 eV.", "A label such as Cu1 counts that element's sites, in the structure's order.", "Our list of phases has no other structure of this formula, so none was compared.", "r²SCAN can give a metal moments that are too large, or that the real one lacks, and can choose the wrong order."], "values": {"formation_energy_eV_per_atom": -0.639, "energy_above_hull_meV_per_atom": 29, "cohesive_energy_eV_per_atom": 3.7, "band_gap_eV": 0.0, "states_at_fermi_level_per_eV_per_atom": 0.13, "unenhanced_sommerfeld_coefficient_mJ_per_K2_per_mol_of_atoms": 0.3, "density_g_per_cm3": 5.72, "volume_Å3_per_atom": 18.14, "magnetic_order": "antiferromagnetic", "kind_of_order_is_decided_in_this_method": true, "net_moment_μB_per_formula_unit": 0.0, "dimensions_of_bonding": 3, "is_polar": false, "nearest_neighbours_Å": {"Cu–As": 2.38, "Mn–As": 2.54, "Ca–Cu": 3.2}, "neighbours": {"Ca": "6 Cu (4 at 3.20 and 2 at 3.39 Å), 8 As (4 at 3.22 and 4 at 3.23 Å) and 2 Mn at 3.39 Å", "Mn": "4 As at 2.54 Å, 4 Cu at 2.99 Å and 4 Ca at 3.39 Å [MnAs₄ tetrahedron]", "Cu1": "4 As at 2.54 Å, 4 Mn at 2.99 Å and 4 Ca at 3.39 Å [CuAs₄ tetrahedron]", "Cu2": "5 As (1 at 2.38 and 4 at 2.47 Å) and 4 Ca at 3.20 Å [distorted CuAs₅ square pyramid]", "As1 and As2": "4 Cu at 2.47 Å and 4 Ca at 3.22 Å", "As3": "3 Cu (1 at 2.38 and 2 at 2.54 Å), 2 Mn at 2.54 Å and 4 Ca at 3.23 Å"}, "shortest_distances_of_other_pairs_Å": {"Cu–Cu": 3.94}, "lowest_mixture_of_other_formulas": [{"formula": "Ca2Cu3As4", "space_group": "C222", "share_of_atoms": 0.54, "formation_energy_eV_per_atom": -0.649, "structure_is_from": "our own calculations"}, {"formula": "CaMn2As2", "space_group": "P-3m1", "share_of_atoms": 0.25, "formation_energy_eV_per_atom": -0.918, "structure_is_from": "the Materials Project"}, {"formula": "CaCu4As2", "space_group": "P4_2/mnm", "share_of_atoms": 0.21, "formation_energy_eV_per_atom": -0.422, "structure_is_by_analogy": true}], "energy_above_that_mixture_meV_per_atom": 29}, "structure": {"cell": {"a": 4.223, "c": 10.173}, "sites": [["Ca", "2g", 0, 0.5, 0.2604], ["Mn", "1a", 0, 0, 0], ["Cu", "1b", 0.5, 0.5, 0], ["Cu", "2g", 0, 0.5, 0.6266], ["As", "1c", 0.5, 0.5, 0.5], ["As", "1d", 0, 0, 0.5], ["As", "2g", 0, 0.5, 0.8606]], "relaxed_in": "r²SCAN", "before_relaxation": {"source": "a calculated one from the Alexandria database", "space_group": "P-4m2", "cell": {"a": 4.268, "c": 10.176}, "sites": [["Ca", "2g", 0, 0.5, 0.2604], ["Mn", "1a", 0, 0, 0], ["Cu", "1b", 0.5, 0.5, 0], ["Cu", "2g", 0, 0.5, 0.6278], ["As", "1c", 0.5, 0.5, 0.5], ["As", "1d", 0, 0, 0.5], ["As", "2g", 0, 0.5, 0.8635]]}}, "notes_on_the_results": {"notes": ["Through its 8 As, Ca shares faces with 4 Ca and 5 Cu, edges with 4 Ca, 2 Mn and 2 Cu, and corners with 4 Ca, 4 Mn and 8 Cu. Through its 4 As, Mn shares edges with 4 Ca and 4 Cu, and corners with 8 Ca, 4 Mn (Mn–As–Mn 112°) and 4 Cu. Through its 4 As, Cu1 shares edges with 4 Ca and 4 Mn, and corners with 8 Ca and 8 Cu (Cu–As–Cu 112 to 124°). Through its 5 As, Cu2 shares faces with 5 Ca, edges with 4 Cu, and corners with 4 Ca, 2 Mn and 6 Cu (Cu–As–Cu 117 to 124°).", "The formation energy is relative to fcc Ca, antiferromagnetic δ-Mn (lower in r²SCAN than its usual form), fcc Cu and black As (not its usual form).", "Its electrons could fill whole bands, but these overlap the next by at least 1.43 eV."]}, "run_times": {"relaxation_and_ground_state": ["The learned potential PET-OMat, first guess at the structure, which DFT may not use (10 atoms): 8 s on 4 vCPUs (AMD EPYC).", "r²SCAN single point, 5 runs (10 atoms, spin-polarised): from 14 s (64 k-points) to 28 s (216 k-points, light settings) on 4 vCPUs (AMD EPYC), summing to 1.9 min.", "r²SCAN single point, 7 runs (spin-polarised): from 17 s (20 atoms, 100 k-points, light settings) to 41 s (20 atoms, 128 k-points, light settings) on 16 vCPUs (AMD EPYC), summing to 3.1 min.", "r²SCAN relaxation, 2 runs (spin-polarised): 17 s (10 atoms, 200 k-points, 6 steps) and 34 s (20 atoms, 100 k-points, 5 steps) on 16 vCPUs (AMD EPYC).", "r²SCAN single point with band energies (20 atoms, 243 k-points, bands at 65 k-points, spin-polarised): 54 s on 16 vCPUs (AMD EPYC).", "Together these used 86 vCPU-minutes."]}}